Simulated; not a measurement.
{"formula": "BaCu2AlSe4", "space_group": "I222", "property": "optical response and colour of a metal", "method": {"name": "r²SCAN+rVV10", "program": "dft", "known_error": "In our tests on 21 metals, its reflectance near 633 nm missed the measured one by 4 percentage points in the median, but by 19 to 28 in copper, TiN and AuAl₂, and in an earlier test by 38 in VN."}, "notes": ["The spectrum is that of independent particles, without local fields or spin–orbit coupling. The free electrons' damping isn't calculated, but taken as 0.1 eV. The transitions between bands are smeared by 0.1 eV, and their lifetimes, which would smooth peaks and dips, are left out.", "A reflectance is a flat surface's at normal incidence, and the colour is that of its mirror reflection in daylight. They and ε are means over polarisations. The film is free-standing and has that mean ε, and the sunlight is AM1.5G. The sphere is far smaller than the wavelength, and a value for a range is a mean over photon energy. The dip is the lowest clear local minimum from 390 to 750 nm, and its place is only rough.", "r²SCAN+rVV10 puts the filled d bands of Cu too high, so any transitions from them begin too low, in a true metal by some tenths of an eV.", "The lowest plasmon is taken as the first energy at which ε₁ rises through zero with an ε₂ under 2, or under 5 if that zero is sharp. The strongest peak of energy loss can lie far higher. Over 8 eV ε₁ often grazes zero, so the plasmon can be many eV wide, and another zero could have counted. Its energy hasn't been tested against measurement."], "caution": "The crystal's structure or ground state is in some doubt; see the notes after the results.", "values": {"unscreened_plasma_energy_of_free_electrons_eV": 1.71, "least_unscreened_plasma_energy_over_polarisations_eV": 1.51, "polarisation_of_plasmon_and_onset": "along c", "lowest_plasmon_eV": 14.0, "interband_onset_eV": null, "reflectance_percent": {"450 nm": 21, "550 nm": 17, "633 nm": 15, "650 nm": 14}, "permittivity_at_633_nm": {"ε1": 4.8, "ε2": 1.1}, "dip_in_reflectance": {"wavelength_nm": 710, "reflectance_percent": 12}, "interband_ε2": {"0.5 eV": 7.3, "0.75 eV": 9.9, "1 eV": 6.0, "1.25 eV": 4.6, "1.5 eV": 2.3, "2 eV": 1.1, "3 eV": 1.8, "5 eV": 6.6}, "colour_CIELAB": {"L*": 48, "a*": -1, "b*": -7, "C*": 8}, "sunlight_absorbed_by_an_opaque_piece_percent": 78, "daylight_through_a_10_nm_film_percent": 84, "width_of_hyperbolic_range_eV": 0.03, "absorption_of_a_small_sphere_in_water_um2_per_um3": {"400 to 700 nm": 3.2, "700 to 1350 nm": 8.8}, "mean_interband_ε2_from_800_to_2500_nm": 6.3}, "structure": {"cell": {"a": 6.582, "b": 7.252, "c": 8.135}, "sites": [["Ba", "2a", 0, 0, 0], ["Cu", "4j", 0, 0.5, 0.1617], ["Al", "2c", 0, 0, 0.5], ["Se", "8k", 0.2133, 0.1891, 0.3337]], "relaxed_in": "r²SCAN+rVV10", "starting_structure": "a calculated one from the Alexandria database"}, "ground_state": {"method": "r²SCAN+rVV10", "program": "dft", "energy_above_hull_meV_per_atom": 92, "magnetic_order": "none"}, "notes_on_the_results": {"notes": ["The free electrons' plasma energy is 1.71 eV (1.7 along a, 1.5 along b and 1.9 along c). The plasmon is given for light polarised along c, where the crystal conducts best. That polarisation's ε₁ first rises through zero at 0.85 eV, but with an ε₂ of 3.7 that is too damped to count as a plasmon. With such a loss a zero counts only if its width is under a fifth of its energy, and this one's width is 0.73 eV. The lowest zero that is sharp, or has little loss, is the plasmon at 14.00 eV.", "Up to 8 eV, the mean ε₂ of the transitions between bands has local peaks of 11 at 0.7 eV and 8.7 at 5.4 eV. For light polarised along c, the ε₂ of the transitions between bands is already over 1 at 0.3 eV, the lowest energy that is looked at, so no onset is given. A clear window, in which it stays under 1 just above the plasmon, is looked for only where the plasmon lies under 5 eV.", "At 633 nm, depending on the polarisation, it reflects 17% along a, 11% along b and 16% along c, a contrast of 6 points.", "Between 0.5 and 5 eV, a small sphere of it in water absorbs with its most prominent peak at 1.40 eV, where its cross-section for each volume is 12 μm² per μm³ and ε is −0.66 + 4.5i for the polarisation that absorbs most. By 5 eV that cross-section has risen further, to 24. The sphere's plasmon needs ε₁ near −3.5 and a small ε₂.", "From 6.65 eV to 7.19 eV, ε₁ is negative for one polarisation and positive for another, and that is the widest of several such stretches. But to count as hyperbolic it has to be larger in size than ε₂ in both, and no such range is 0.05 eV wide. Within that stretch it comes nearest at 7.04 eV, where ε is −1.1 + 7.4i along a, −0.64 + 7.4i along b and 1.2 + 8.2i along c.", "The remaining notes are on the crystal's structure and ground state.", "Started from a learned potential's guess instead, DFT relaxes the crystal into another form, with space group I-42m and 23.64 Å³ per atom, which is 8 meV per atom lower, and which the energy above the hull doesn't count."]}, "run_times": {"this_property": ["r²SCAN+rVV10 single point with independent-particle optics (8 atoms, 7×7×7 k-mesh, 118 bands, k·p interpolation between the k-points): 70 s on 4 vCPUs (AMD EPYC)."]}}